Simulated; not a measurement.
{"formula": "Zr6CCl14", "space_group": "Cmce", "property": "relaxed structure and formation energy", "method": {"name": "r²SCAN", "program": "dft", "known_error": "On oxides and halides in our tests, it missed measured formation enthalpies by 0.07 eV per atom and volumes by 1% on average. Its competing phases and elements may have used any of our builds. Put on one zero, their energies agreed within 0.13 meV per atom in nine of ten, but about one magnetic run in fifty ended in another state."}, "notes": ["A learned potential took the relaxation's first steps, and DFT finished it. No distortion of lower symmetry was looked for, except any that an order of spins or orbitals brings, so the crystal may be unstable against one.", "The hull is built from a list of measured and predicted phases of these elements, in the same method. Most of those were relaxed by a learned potential and then loosely by DFT, which in a few left the potential's cell as it was.", "In our tests the cohesive energies of 22 transition metals missed by 0.4 eV per atom on average, and a compound carries its elements' errors in proportion.", "A label such as Zr1 counts that element's sites, in the structure's order.", "The formation energy is relative to ω-Zr (lower in r²SCAN than its usual form), graphite and Cl₂ molecules.", "Our list of phases has no other structure of this formula, so none was compared.", "The gap of a halide in r²SCAN is typically 25 to 35% too narrow, by our tests."], "values": {"formation_energy_eV_per_atom": -2.08, "energy_above_hull_meV_per_atom": 0, "cohesive_energy_eV_per_atom": 4.93, "band_gap_eV": 1.46, "gap_is_direct": false, "least_direct_gap_eV": 1.47, "density_g_per_cm3": 3.35, "volume_Å3_per_atom": 24.89, "magnetic_order": "none", "dimensions_of_bonding": 3, "is_polar": false, "nearest_neighbours_Å": {"Zr–C": 2.24, "Zr–Cl": 2.5}, "neighbours": {"Zr1": "1 C at 2.24 Å, 5 Cl (4 at 2.52 and 1 at 2.92 Å) and 4 Zr at 3.21 Å [ZrCCl₅ octahedron, uneven bonds, angles 82 to 97°]", "Zr2": "1 C at 2.31 Å, 5 Cl at 2.50 to 2.66 Å and 4 Zr (2 at 3.21, 1 at 3.24 and 1 at 3.28 Å) [ZrCCl₅ octahedron, angles 85 to 96°]", "C": "6 Zr (2 at 2.24 and 4 at 2.31 Å)", "Cl1, Cl4 and Cl5": "2 Zr at 2.50 to 2.53 Å (79 to 81° apart)", "Cl2": "2 Zr at 2.66 Å (134° apart)", "Cl3": "3 Zr (2 at 2.60 and 1 at 2.92 Å, the nearest two 78° apart)"}, "lowest_mixture_of_other_formulas": [{"formula": "Zr6CCl12", "space_group": "R-3", "share_of_atoms": 0.603, "formation_energy_eV_per_atom": -1.955, "structure_is_by_analogy": true}, {"formula": "ZrCl4", "space_group": "P2/c", "share_of_atoms": 0.318, "formation_energy_eV_per_atom": -2.104, "structure_is_from": "the Materials Project"}, {"formula": "Zr2CCl2", "space_group": "P-3m1", "share_of_atoms": 0.079, "formation_energy_eV_per_atom": -1.737, "structure_is_by_analogy": true}], "energy_above_that_mixture_meV_per_atom": -95}, "measured": ["Measured at an unlisted temperature: a = 14.091 Å, b = 12.595 Å and c = 11.506 Å (Ziebarth and Corbett, Journal of Solid State Chemistry 80, 56, 1989; COD 1531027). The relaxed volume is 2.4% larger. In the measured cell, the relaxed fractional coordinates put every atom within 0.06 Å of its measured place.", "Measured: volume 24.31 Å³/atom (diffraction)."], "structure": {"cell": {"a": 14.171, "b": 12.741, "c": 11.577}, "sites": [["Zr", "8f", 0, 0.1466, 0.106], ["Zr", "16g", 0.1157, 0.0696, 0.8829], ["C", "4a", 0, 0, 0], ["Cl", "8d", 0.2504, 0, 0], ["Cl", "8e", 0.25, 0.3493, 0.25], ["Cl", "8f", 0, 0.1579, 0.7376], ["Cl", "16g", 0.1237, 0.0883, 0.2486], ["Cl", "16g", 0.1243, 0.242, 0.991]], "relaxed_in": "r²SCAN", "before_relaxation": {"source": "a measured one from the Crystallography Open Database", "space_group": "Cmce", "cell": {"a": 14.091, "b": 12.595, "c": 11.506}, "sites": [["Zr", "8f", 0, 0.1493, 0.1074], ["Zr", "16g", 0.1171, 0.071, 0.8826], ["C", "4a", 0, 0, 0], ["Cl", "8d", 0.2526, 0, 0], ["Cl", "8e", 0.25, 0.3448, 0.25], ["Cl", "8f", 0, 0.1582, 0.7371], ["Cl", "16g", 0.1242, 0.0876, 0.2503], ["Cl", "16g", 0.124, 0.2449, 0.9917]]}}, "notes_on_the_results": {"notes": ["Through its 1 C and 5 Cl, each Zr shares edges with 4 Zr, and corners with 3 Zr (Zr–C/Cl–Zr 134 to 180°).", "The relaxed crystal is itself among the listed phases, one from the Materials Project, and the Materials Project or the COD lists a sample in its space group.", "No moments survive from a start with parallel spins.", "The band gap is indirect, from Γ to the zone-boundary point k = (1, 0, 0). The least direct gap lies at the zone-boundary point k = (1, 0, 0). Here k is in the reciprocal axes of the conventional cell."]}, "run_times": {"relaxation_and_ground_state": ["The learned potential PET-MAD, first guess at the structure, which DFT may not use (42 atoms): 16 s on 4 vCPUs (AMD EPYC).", "r²SCAN single point, 2 runs (42 atoms): 15 s (8 k-points, spin-polarised) and 15 s (36 k-points) on 16 vCPUs (AMD EPYC).", "r²SCAN relaxation (42 atoms, 8 k-points, 6 steps): 17 s on 16 vCPUs (AMD EPYC).", "r²SCAN single point with band energies, 3 runs (42 atoms, 8 k-points): from 16 s (bands at 8 k-points) to 31 s (bands at 36 k-points) on 16 vCPUs (AMD EPYC), summing to 72 s.", "Together these used 33 vCPU-minutes."]}}